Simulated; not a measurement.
{"formula": "KEu(NH2)4", "space_group": "C2/c", "property": "band gap", "method": {"name": "HSE06, without phonons or spin–orbit coupling", "program": "dft", "known_error": "We have no test on trivalent europium, whose empty 4f level may set the gap, and in our tests on three chalcogenides of divalent europium, whose gaps start from 4f levels, HSE06 was 1 to 1.5 eV narrower than the measured gap."}, "notes": ["HSE06 with spin–orbit coupling isn't set up here for magnets.", "Spin–orbit coupling, which is left out, splits a partly filled f shell, and may change this gap markedly.", "Coordinates of k are in the reciprocal axes of the conventional cell.", "The remaining notes are on the crystal's structure and ground state.", "r²SCAN puts Eu's filled 4f levels too high, which narrows the gap of a compound of divalent Eu or closes it, and its volume can be 5% too small. It also binds trivalent Eu too weakly, by about 0.6 eV for each Eu atom beyond its usual error, in our test against measurement.", "r²SCAN can choose the wrong magnetic order, or give one to a crystal that really has none."], "caution": "The crystal's structure or ground state is in some doubt; see the notes after the results.", "values": {"band_gap_eV": 2.5, "gap_type": "direct", "valence_top_at": "zone-boundary point k = (0, 1, 0)", "conduction_bottom_at": "zone-boundary point k = (0, 1, 0)", "least_direct_gap_eV": 2.5, "band_gap_with_spin_orbit_eV": null}, "structure": {"cell": {"a": 7.391, "b": 16.499, "c": 6.216, "beta": 121.99}, "sites": [["K", "4e", 0, 0.1938, 0.25], ["Eu", "4e", 0, 0.4347, 0.25], ["N", "8f", 0.2243, 0.4551, 0.7164], ["N", "8f", 0.2191, 0.3324, 0.2186], ["H", "8f", 0.126, 0.021, 0.1989], ["H", "8f", 0.1354, 0.1495, 0.7453], ["H", "8f", 0.15, 0.3083, 0.0405], ["H", "8f", 0.2282, 0.4187, 0.8519]], "relaxed_in": "r²SCAN", "starting_structure": "a guess, made by putting other elements into another crystal's structure, and relaxing or resizing it with learned potentials"}, "ground_state": {"method": "r²SCAN", "program": "dft", "energy_above_hull_meV_per_atom": 5, "band_gap_eV": 0.43, "magnetic_order": "ferromagnetic", "kind_of_order_is_decided_in_this_method": false}, "notes_on_the_results": {"notes": ["Both edges belong to the majority spin.", "The remaining notes are on the crystal's structure and ground state.", "Its Eu has a moment of about 6 μB, which marks it as trivalent, or nearly so. The real trivalent ion has no moment in its ground state, since its orbital moment, which is left out here, cancels its spin. r²SCAN also puts its one empty majority-spin 4f level at or just above the Fermi level, which closes any real gap or makes it far too narrow.", "The magnetic order is undecided, since the lowest states are too close to rank with confidence.", "The gap depends on the order: in r²SCAN and on the same k-points, another state, with opposed spins and no net moment, has a gap that is 0.07 eV wider."]}, "run_times": {"this_property": ["HSE06 single point with band energies (28 atoms, 24 k-points, bands at 3 k-points, spin-polarised): 68 s on 16 vCPUs (Intel Xeon)."]}}